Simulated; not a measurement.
{"formula": "Cs3PrAc2Se6", "space_group": "C2/m", "property": "electric field gradients and quadrupole couplings", "method": {"name": "r²SCAN+rVV10", "program": "our DFT code", "known_error": "In our tests on 74 crystals, 83 quadrupole couplings of various elements lay typically 10% from the measured ones, and within 25% four times in five, though small ones can be far off."}, "notes": ["The gradients are for atoms at rest. Vzz is the tensor's principal value of largest size. A coupling is the size of eQVzz/h, for the isotope's tabulated quadrupole moment Q (Stone, IAEA, INDC(NDS)-0833, 2021). A site's number counts its element's sites in the structure's order.", "We haven't compared a gradient at Ac with measurement, so the known error doesn't cover it.", "Any hyperfine field from the 4f moments of Pr is left out.", "The values leave out spin–orbit coupling.", "The remaining notes are on the crystal's structure and ground state.", "Pr is calculated as trivalent, with its 4f electrons held in the core, so their moment and levels are left out. Its PAW file is pslibrary's, regenerated with an added f projector that was set by agreement with VASP.", "The gap in r²SCAN+rVV10 is usually too narrow, but the 4f levels that are left out, above all Pr's and Tb's, can really lie inside a wide gap, and make the real one narrower still.", "With spin–orbit coupling a gap in r²SCAN+rVV10 is usually too narrow, so it needn't be nearer the real one than the gap without.", "The ground state's values with spin–orbit coupling are our DFT code's without it, plus the changes that VASP finds in r²SCAN, since our DFT code can't add it with our PAW files that hold 4f electrons in the core."], "caution": "The crystal's structure or ground state is in some doubt; see the notes after the results.", "values": {"sites": {"Cs1": {"Vzz_1e21_V_per_m2": -10.4, "asymmetry": 0.01, "Vzz_axis": "at 42° to its shortest bond (to Se)", "isotope": "133Cs", "quadrupole_coupling_size_MHz": 0.861, "highest_NQR_line_MHz": 0.184}, "Cs2": {"Vzz_1e21_V_per_m2": -10.2, "asymmetry": 0.01, "Vzz_axis": "at 42° to its shortest bond (to Se)", "isotope": "133Cs", "quadrupole_coupling_size_MHz": 0.847, "highest_NQR_line_MHz": 0.182}, "Pr": {"Vzz_1e21_V_per_m2": null}, "Ac": {"Vzz_1e21_V_per_m2": 11.5, "asymmetry": 0.02}, "Se1": {"Vzz_1e21_V_per_m2": 1.8, "asymmetry": 0.2}, "Se2": {"Vzz_1e21_V_per_m2": 1.76, "asymmetry": 0.17}}}, "structure": {"cell": {"a": 7.841, "b": 13.58, "c": 8.748, "beta": 107.39}, "sites": [["Cs", "2a", 0, 0, 0], ["Cs", "4g", 0, 0.332, 0], ["Pr", "2d", 0, 0.5, 0.5], ["Ac", "4h", 0, 0.1665, 0.5], ["Se", "4i", 0.2422, 0, 0.6975], ["Se", "8j", 0.2275, 0.3381, 0.6968]], "relaxed_in": "r²SCAN+rVV10", "starting_structure": "a calculated one from the Alexandria database"}, "ground_state": {"method": "r²SCAN+rVV10", "program": "our DFT code", "energy_above_hull_meV_per_atom": 4, "magnetic_order_without_4f_moments": "none"}, "notes_on_the_results": {"notes": ["In 10²¹ V/m², Vzz comes out as +3.08 (asymmetry 0.05) at Pr. That isn't given as a value, since the 4f electrons are frozen as a round shell, which leaves out their own gradient.", "The remaining notes are on the crystal's structure and ground state.", "The ground state's band edges weren't searched for again with spin–orbit coupling, so its gap with that may be too wide."]}, "run_times": {"this_property": ["Our DFT code, r²SCAN+rVV10 single point with electric field gradients (12 atoms, 100 k-points): 19 s on 16 vCPUs (Intel Xeon)."]}}